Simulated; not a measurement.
{"formula": "Pt4B", "space_group": "R-3m", "property": "electric field gradients and quadrupole couplings", "method": {"name": "r²SCAN", "program": "dft", "known_error": "These runs use's own PAW data, which differ from the ground state's."}, "notes": ["The gradients are for atoms at rest. Vzz is the tensor's principal value of largest size. A coupling is the size of eQVzz/h, for the isotope's tabulated quadrupole moment Q (Stone, IAEA, INDC(NDS)-0833, 2021). A site's number counts its element's sites in the structure's order.", "Spin–orbit coupling is left out, which can move the gradients at and beside Pt. In our tests it moved some heavy elements' by next to nothing, and Bi's in Bi₂Se₃ by over half."], "caution": "Some of these results are doubtful; see the notes after them.", "structure": {"cell": {"a": 5.558, "c": 15.843}, "sites": [["Pt", "6c", 0, 0, 0.0873], ["Pt", "18h", 0.1663, 0.8337, 0.2427], ["B", "6c", 0, 0, 0.3344]], "relaxed_in": "r²SCAN", "starting_structure": "a guess, made by putting other elements into another crystal's structure, and relaxing or resizing it with learned potentials"}, "values": {"sites": {"Pt1": {"Vzz_1e21_V_per_m2": 0.26, "asymmetry": 0.0, "Vzz_axis": "along c (towards a neighbouring Pt)"}, "Pt2": {"Vzz_1e21_V_per_m2": -3.21, "asymmetry": 0.12, "Vzz_axis": "at right angles to c"}, "B": {"Vzz_1e21_V_per_m2": -0.34, "asymmetry": 0.0, "isotope": "11B", "quadrupole_coupling_size_MHz": 0.336, "highest_NQR_line_MHz": 0.168}}}, "ground_state": {"method": "r²SCAN", "program": "dft", "energy_above_hull_meV_per_atom": 25, "magnetic_order": "none"}, "notes_on_the_results": {"notes": ["At Pt1, a coarser mesh of k-points changes the gradient by 14%.", "By Löwdin's projections in the DFT code, Pt1's d orbitals hold 9.03 electrons, and dxy + dx²−y² − (dxz + dyz)/2 − dz² is −0.15, with z along the axis of Vzz; Pt2's d orbitals hold 8.88 electrons, and dxy + dx²−y² − (dxz + dyz)/2 − dz² is +0.13, with z along the axis of Vzz. These counts move charge from anions to cations, so they compare only between sites with like neighbours, and to about 0.03 electron. A positive imbalance makes Vzz more positive, but uneven p orbitals, which aren't counted, often outweigh it.", "The gradient at Pt1 and Pt2 is what is left of large parts that cancel.", "At B, a coarser mesh of k-points may change the gradient by up to a quarter, or by 0.04 × 10²¹ V/m² where it is small.", "We haven't compared a gradient at Pt1 and Pt2 with measurement, so the known error doesn't cover it.", "The remaining notes are on the crystal's structure and ground state.", "Another structure of this formula, one from our own calculations in space group Pmma, lies 8 meV per atom below the crystal."]}, "run_times": {"this_property": ["r²SCAN single point with electric field gradients (10 atoms, 15×15×15 k-mesh): 1.9 min on 4 vCPUs (Intel Xeon).", "r²SCAN single point with electric field gradients on a coarser k-mesh as a check (10 atoms, 1,600 k-points): 55 s on 4 vCPUs (Intel Xeon).", "r²SCAN single point (10 atoms, 9×9×9 k-mesh): 19 s on 4 vCPUs (AMD EPYC).", "Together these used 13 vCPU-minutes."]}}